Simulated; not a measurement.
{"formula": "Sr3Pd3Ga2", "space_group": "Pnma", "property": "electric field gradients and quadrupole couplings", "method": {"name": "r²SCAN", "program": "our DFT code", "known_error": "In our tests on 74 crystals, 83 quadrupole couplings of various elements lay typically 10% from the measured ones, and within 25% four times in five, though small ones can be far off."}, "notes": ["The gradients are for atoms at rest. Vzz is the tensor's principal value of largest size. A coupling is the size of eQVzz/h, for the isotope's tabulated quadrupole moment Q (Stone, IAEA, INDC(NDS)-0833, 2021). A site's number counts its element's sites in the structure's order."], "caution": "Some of these results are doubtful; see the notes after them.", "values": {"sites": {"Sr1": {"Vzz_1e21_V_per_m2": 5.72, "asymmetry": 0.76, "isotope": "87Sr", "quadrupole_coupling_size_MHz": 42.2, "highest_NQR_line_MHz": 6.69}, "Sr2": {"Vzz_1e21_V_per_m2": -4.56, "asymmetry": 0.73, "isotope": "87Sr", "quadrupole_coupling_size_MHz": 33.7, "highest_NQR_line_MHz": 5.36}, "Pd1": {"Vzz_1e21_V_per_m2": 9.21, "asymmetry": 0.99, "isotope": "105Pd", "quadrupole_coupling_size_MHz": 147, "highest_NQR_line_MHz": 38.9}, "Pd2": {"Vzz_1e21_V_per_m2": 6.96, "asymmetry": 0.82, "isotope": "105Pd", "quadrupole_coupling_size_MHz": 111, "highest_NQR_line_MHz": 30.2}, "Ga": {"Vzz_1e21_V_per_m2": 4.24, "asymmetry": 0.9, "Vzz_axis": "at 84° to its shortest bond (to Pd)", "isotope": "69Ga", "quadrupole_coupling_size_MHz": 17.5, "highest_NQR_line_MHz": 9.88}}}, "structure": {"cell": {"a": 8.182, "b": 15.315, "c": 6.248}, "sites": [["Sr", "4c", 0.1633, 0.25, 0.1104], ["Sr", "8d", 0.0245, 0.1058, 0.6447], ["Pd", "4c", 0.317, 0.25, 0.5568], ["Pd", "8d", 0.1554, 0.04, 0.1056], ["Ga", "8d", 0.1362, 0.5953, 0.8679]], "relaxed_in": "r²SCAN", "starting_structure": "a calculated one from the Alexandria database"}, "ground_state": {"method": "r²SCAN", "program": "our DFT code", "energy_above_hull_meV_per_atom": 0, "magnetic_order": "none"}, "notes_on_the_results": {"notes": ["By Löwdin's projections, Ga's p orbital along the axis of Vzz holds 0.74 electrons, and the two across it 0.79 each on average. These counts move charge from anions to cations, so they compare only between sites with like neighbours, and to about 0.03 electron. In our tests an imbalance of under 0.2 electron followed the gradient poorly.", "The gradient at Pd1 and Pd2 is what is left of large parts that cancel. In our repeats of gradients over 0.3 × 10²¹ V/m² that passed our other checks, our DFT code's and VASP's sizes differed by over a quarter at 3 of 36 sites of Pd and 12 of 55 of Pt.", "At Sr1, Sr2, Pd1 and Pd2, a coarser mesh of k-points may change the gradient by up to a quarter, or by 0.04 × 10²¹ V/m² where it is small.", "Where the asymmetry is near 1, Vzz's sign and axis say little."]}, "run_times": {"this_property": ["Our DFT code, r²SCAN single point with electric field gradients, 2 runs (32 atoms): 77 s (140 k-points) and 90 s (105 k-points) on 16 vCPUs (Intel Xeon).", "Our DFT code, r²SCAN single point (32 atoms, 126 k-points): 83 s on 16 vCPUs (Intel Xeon).", "Together these used 67 vCPU-minutes."]}}